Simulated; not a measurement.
{"property": "core-level binding energies and their shifts (XPS)", "surface": "amorphous InGaZnO₄ with 6.9 OH per nm²", "species": "What this step leaves on the surface.", "step": "Co-reactant's ligand exchange, on amorphous InGaZnO₄ with 6.9 OH per nm²: first Ta(NtBu)(NEt₂)₃ binds at O–H and loses NEt₂ as HNEt₂; and in this step H₂O replaces the grafted group's NEt₂ with OH, releasing HNEt₂", "equation": "O–Ta(NtBu)(NEt₂)₂* + H₂O → O–Ta(NtBu)(NEt₂)(OH)* + HNEt₂", "notation": "A star marks what is bound to the surface. The atoms before a grafted atom count the surface's hydrogens that its ligands have taken, and it may be bonded to more. NtBu is tert-butylimido and NEt₂ is diethylamido.", "molecules": ["Ta(NtBu)(NEt₂)₃, (tert-butylimido)tris(diethylamido)tantalum (TBTDET)", "H₂O, water", "HNEt₂, diethylamine"], "structure_from": "r²SCAN+rVV10 in our DFT code relaxed it, after a search with a learned potential. In that functional the step's energy is -0.41 eV, where a negative one is downhill. That doesn't show that the step occurs, and the product may have lower forms.", "series": ["Core levels after a step on several surfaces: first Ta(NtBu)(NEt₂)₃ binds at X–H and loses NEt₂ as HNEt₂; and in this step H₂O replaces the grafted group's NEt₂ with OH, releasing HNEt₂, changing the surface"], "slab": "The slab was cut from a glass that the learned potential PET-MAD-S 1.6 quenched from the melt, and that r²SCAN+rVV10 relaxed to zero stress. Its lower part is held, and carries three split water molecules. That potential placed the water, and annealed the slab, and r²SCAN+rVV10 then chose among several forms. Here its cell has 56 O, 12 Zn, 12 In, 12 Ga, 33 H, Ta, 8 C and 2 N in all, on 1.16 nm², which makes 0.86 of the added species per nm². This is one patch of 1.2 nm² of one glass, whose sites differ from each other and from other patches'. The clean face is metastable, as a rearranged form of a slab of 105 atoms lies about 0.4 eV lower in r²SCAN+rVV10.", "definition": "A binding energy is the energy that takes one electron out of that atom's core shell, with the other electrons relaxed and the nuclei held, as in the main line of an X-ray photoelectron spectrum (XPS). It counts from the clean face's vacuum level, with the substrate's own lines held where they are on the clean face, as spectra are aligned in practice. A measured spectrum counts from the sample's Fermi level, and so lies several eV lower, so it's the distances between the lines here, the substrate's included, that compare with one. A shift is this line less the other, so that a positive one is a higher binding energy. Its initial-state part is the change in the depth of the shell's Kohn–Sham level without a hole, and its final-state part is the rest, which is negative where the hole is better screened. Satellites, multiplets and vibrations are left out.", "method": "Plane-wave PAW DFT in VASP 6.6.1, in r²SCAN, HSE06 and PBEsol, all on that one structure, with a cutoff of 450 eV, real-space projectors, Gaussian smearing of 0.05 eV, the Γ point, and the Coulomb kernel cut off across the vacuum. The PAW files are O, Zn, In_d, Ga_d, H, Ta_pv, C and N_GW. Each energy is the difference of two self-consistent total energies, with and without the hole (ΔSCF). The hole is spherical and has no spin, and the rest of the core is frozen. The runs have no spin. The electron leaves the slab. Our own classical correction turns the thin slab, with a hole in every cell, into a thick solid with one hole. It treats the hole as a charge in a layered dielectric (after Komsa and Pasquarello, Phys. Rev. Lett. 110, 095505, 2013), whose permittivity is the slab's own answer to a field in r²SCAN. With a hole the bands' fillings are held, with few or no empty bands, so VASP's warnings of too few bands and of their order are expected. The energy is minimised until a step gains under 3 meV, or for at most 16 steps (twice, if those still gain over 30), in PBEsol from the ground state's orbitals, and then in each other functional from the last one's. That aims at the state which grows out of the ground state, though where the hole pulls an empty level down, electrons can drift into it. Charges are Bader's, from critic2, and count the hole's own. They're only a rough guide to a shift, since a hole makes its atom's basin swell, and the border between two atoms of one element moves easily. So a species' gain of Bader electrons overstates what the hole draws from the slab, most of all where its atom is bonded to the surface. A bond here is a distance within about 0.4 Å of the sum of two covalent radii.", "scale": "The calculation gives only differences, so each functional is made to match one measured line of each element, which no shift depends on: Ta 4f7/2 at 21.6 eV from the Fermi level in tantalum (as given by the X-Ray Data Booklet), with HSE06 made to match r²SCAN on TaCl5 gas instead; O 1s at 539.9 eV in H2O gas (as given by Ozaki et al., 2016); N 1s at 405.52 eV in NH3 gas (as given by Jana and Herbert, 2023); C 1s at 290.84 eV in CH4 gas (as given by Wang and Chong, 2025); Ga 2p3/2 at 1116.4 eV from the Fermi level in gallium (as given by the X-Ray Data Booklet), with HSE06 made to match r²SCAN on GaMe3 gas instead; In 3d5/2 at 443.9 eV from the Fermi level in indium (as given by the X-Ray Data Booklet), with HSE06 made to match r²SCAN on InMe3 gas instead; Zn 2p3/2 at 1021.8 eV from the Fermi level in zinc (as given by the X-Ray Data Booklet), with HSE06 made to match r²SCAN on ZnMe2 gas instead. ", "known_errors": "Our lab check was on OH, water and small molecules on oxides, half of them on TiO₂. r²SCAN missed 14 measured shifts between two lines of one element in one sample by 0.30 eV on average, or 11% of their mean size (HSE06 by 0.31 eV and PBEsol by 0.29 eV), and by 1.1 at most, and had the right sign in 14 of the 14 of 0.2 eV or more. It missed 4 distances between lines of unlike elements by 0.34 eV on average, or 0.16% (HSE06 by 0.26 eV and PBEsol by 0.53 eV), and by 0.5 at most. That met our own marks. It had no case like this one, with such a species on this sort of substrate, so these values' errors may be larger. A transition metal's own line in a compound is less sure: r²SCAN missed 6 measured shifts of Ti, Cr, Fe and Co between gases by 0.45 eV on average, or 18% (HSE06 by 0.30 eV). The scale of Ta, Ga, In and Zn is set in a metallic crystal, and carries over to other materials less well. On such scales r²SCAN's binding energies of gases were off from measurements by -0.1 to +0.1 eV for Sn, -1.2 to -0.3 eV for Ti, -1.1 to -0.3 eV for Cr, +0.3 to +0.4 eV for Fe and +0.2 to +0.9 eV for Co (at most 0.3%), and no other element was tested. A distance between such a line and another element's has that error too, and shifts between like compounds should be surer. On the molecules by which we chose the PAW files, r²SCAN's shifts differed on average from those of all-electron PySCF, whose whole core relaxes, by 0.19 eV for Ta (6%; 3 molecules; 0.07 eV in the final-state part alone), 0.03 eV for O (2%; 8 molecules; 0.05 eV in the final-state part alone), 0.04 eV for N (1%; 8 molecules; 0.02 eV in the final-state part alone), 0.05 eV for C (1%; 10 molecules; 0.03 eV in the final-state part alone), 0.04 eV for Ga (2%; 4 molecules; 0.29 eV in the final-state part alone), 0.04 eV for In (2%; 3 molecules; 0.08 eV in the final-state part alone) and 0.14 eV for Zn (6%; 3 molecules; 0.29 eV in the final-state part alone). In tests on a few insulators and semiconductors, a line moved by 0.03 eV on average and 0.16 at most with the holes twice as far apart, at the same coverage (21 holes, in PBEsol); by 0.03 eV on average and 0.10 at most with a thicker slab (9 holes, in PBEsol); by 0.01 eV on average and 0.08 at most with a finer k-mesh (15 holes, in PBEsol); by 0.03 eV on average and 0.13 at most with a cutoff of 600 eV and exact projectors (9 holes, in r²SCAN). Between our thin slabs of one compound, the distance of the substrate's own lines from each other varies by up to about 0.4 eV (0.7 in SrTiO₃). No shift of a surface species from a free molecule was checked against measurements, and such a one also has the error of the face's vacuum level. The lines are for this coverage, and include the field of the species in the other cells. In three PBEsol tests outside metals, a quarter of the coverage moved a line by 0.14 to 0.37 eV, or 14 to 27% of the species' change to the vacuum level. A line also depends on its structure: bonds 0.02 Å shorter moved one molecule's Hf 4f by 0.22 eV.", "not_calculated": "The lines of 1 further sort of atom in or beside the species.", "substrate": {"about": "Its own lines are of a hole on one atom near the clean slab's middle, which is only 5 Å under its outermost atoms, moved by their initial-state shifts to the mean of that element's atoms there.", "binding_energy_eV": {"In 3d5/2": {"r²SCAN": 448.97, "HSE06": 449.05, "PBEsol": 448.82}, "Ga 2p3/2": {"r²SCAN": 1121.72, "HSE06": 1121.84, "PBEsol": 1121.49}, "Zn 2p3/2": {"r²SCAN": 1025.85, "HSE06": 1025.97, "PBEsol": 1025.75}, "O 1s": {"r²SCAN": 534.55, "HSE06": 534.54, "PBEsol": 534.64}}, "standard_deviation_of_those_atoms'_levels_in_r²SCAN_eV": {"In": 0.35, "Ga": 0.36, "Zn": 0.21, "O": 0.43}, "electronic_permittivity_in_the_slab's_middle_in_r²SCAN": 4.0, "change_of_the_vacuum_level_from_the_clean_face's_in_r²SCAN_eV": 0.09}, "lines": [{"line": "Ta 4f7/2", "atom": "Ta1", "which_is": "Ta in C8H20N2OTa, bonded to 2 N and O, and to 3 O of the surface", "atoms_like_it_with_itself": 1, "bond_lengths_ang": {"N": [1.79, 1.98], "O": [2.16], "surface O": [2.07, 2.21, 2.26]}, "height_over_the_clean_face's_outermost_heavy_atom_ang": 0.5, "binding_energy_eV": {"r²SCAN": 28.96, "HSE06": 28.86, "PBEsol": 28.5}, "shifts": [{"from": "free Ta(NtBu)(NEt2)3's Ta bonded to 4 N", "eV": {"r²SCAN": 0.13, "HSE06": 0.14, "PBEsol": 0.05}, "initial-state_part_in_r²SCAN_eV": 0.84, "final-state_part_in_r²SCAN_eV": -0.71}], "in_r²SCAN": {"bader_charge_without_and_with_the_hole_e": [2.6, 2.42], "species'_gain_of_bader_electrons_with_the_hole": 0.34, "correction_for_the_hole's_images_already_included_eV": 3.12}}, {"line": "O 1s", "atom": "O2", "which_is": "O in C8H20N2OTa, bonded to H and Ta, and to Ga of the surface", "atoms_like_it_with_itself": 1, "bond_lengths_ang": {"H": [0.96], "Ta": [2.16], "surface Ga": [1.93]}, "height_over_the_clean_face's_outermost_heavy_atom_ang": 0.3, "binding_energy_eV": {"r²SCAN": 536.89, "HSE06": 536.88, "PBEsol": 536.85}, "shifts": [{"from": "the substrate's own line", "eV": {"r²SCAN": 2.34, "HSE06": 2.34, "PBEsol": 2.21}, "initial-state_part_in_r²SCAN_eV": 0.94, "final-state_part_in_r²SCAN_eV": 1.4}, {"from": "free H2O's O bonded to 2 H", "eV": {"r²SCAN": -3.01, "HSE06": -3.02, "PBEsol": -3.05}, "initial-state_part_in_r²SCAN_eV": 0.1, "final-state_part_in_r²SCAN_eV": -3.11}], "in_r²SCAN": {"bader_charge_without_and_with_the_hole_e": [-1.27, -0.83], "species'_gain_of_bader_electrons_with_the_hole": 0.22, "correction_for_the_hole's_images_already_included_eV": 3.01}}, {"line": "N 1s", "atom": "N3", "which_is": "N in C8H20N2OTa, bonded to C and Ta", "atoms_like_it_with_itself": 1, "bond_lengths_ang": {"C": [1.43], "Ta": [1.79]}, "height_over_the_clean_face's_outermost_heavy_atom_ang": 1.3, "binding_energy_eV": {"r²SCAN": 400.83, "HSE06": 400.91, "PBEsol": 401.02}, "shifts": [{"from": "free Ta(NtBu)(NEt2)3's N bonded to C and Ta", "eV": {"r²SCAN": -0.73, "HSE06": -0.7, "PBEsol": -0.76}, "initial-state_part_in_r²SCAN_eV": 0.04, "final-state_part_in_r²SCAN_eV": -0.77}], "in_r²SCAN": {"bader_charge_without_and_with_the_hole_e": [-1.28, -1.14], "species'_gain_of_bader_electrons_with_the_hole": 0.22, "correction_for_the_hole's_images_already_included_eV": 3.1}}, {"line": "C 1s", "atom": "C4", "which_is": "C in C8H20N2OTa, bonded to N and 3 C", "atoms_like_it_with_itself": 1, "bond_lengths_ang": {"N": [1.43], "C": [1.53, 1.53, 1.53]}, "height_over_the_clean_face's_outermost_heavy_atom_ang": 1.8, "binding_energy_eV": {"r²SCAN": 290.03, "HSE06": 290.12, "PBEsol": 290.11}, "shifts": [{"from": "free Ta(NtBu)(NEt2)3's C bonded to N and 3 C", "eV": {"r²SCAN": -0.78, "HSE06": -0.77, "PBEsol": -0.83}, "initial-state_part_in_r²SCAN_eV": -0.02, "final-state_part_in_r²SCAN_eV": -0.76}], "in_r²SCAN": {"bader_charge_without_and_with_the_hole_e": [0.51, -0.67], "species'_gain_of_bader_electrons_with_the_hole": 0.15, "correction_for_the_hole's_images_already_included_eV": 3.19}}, {"line": "N 1s", "atom": "N5", "which_is": "N in C8H20N2OTa, bonded to 2 C and Ta", "atoms_like_it_with_itself": 1, "bond_lengths_ang": {"C": [1.46, 1.47], "Ta": [1.98]}, "height_over_the_clean_face's_outermost_heavy_atom_ang": 2.0, "binding_energy_eV": {"r²SCAN": 402.0, "HSE06": 402.05, "PBEsol": 402.19}, "shifts": [{"from": "free Ta(NtBu)(NEt2)3's N bonded to 2 C and Ta", "eV": {"r²SCAN": -0.81, "HSE06": -0.81, "PBEsol": -0.8}, "initial-state_part_in_r²SCAN_eV": 0.02, "final-state_part_in_r²SCAN_eV": -0.83}], "in_r²SCAN": {"bader_charge_without_and_with_the_hole_e": [-1.23, -1.17], "species'_gain_of_bader_electrons_with_the_hole": 0.2, "correction_for_the_hole's_images_already_included_eV": 3.2}}, {"line": "C 1s", "atom": "C6", "which_is": "C in C8H20N2OTa, bonded to 2 H, N and C", "atoms_like_it_with_itself": 2, "bond_lengths_ang": {"H": [1.09, 1.1], "N": [1.47], "C": [1.52]}, "height_over_the_clean_face's_outermost_heavy_atom_ang": 2.0, "binding_energy_eV": {"r²SCAN": 289.71, "HSE06": 289.74, "PBEsol": 289.72}, "shifts": [{"from": "free Ta(NtBu)(NEt2)3's C bonded to 2 H, N and C (the mean of 6 such atoms, at 290.82 eV in r²SCAN, which lie from 290.63 to 291.03)", "eV": {"r²SCAN": -1.11, "HSE06": -1.12, "PBEsol": -1.12}, "initial-state_part_in_r²SCAN_eV": -0.3, "final-state_part_in_r²SCAN_eV": -0.81}], "in_r²SCAN": {"bader_charge_without_and_with_the_hole_e": [0.41, -0.73], "species'_gain_of_bader_electrons_with_the_hole": 0.13, "correction_for_the_hole's_images_already_included_eV": 3.2}}, {"line": "C 1s", "atom": "C7", "which_is": "C in C8H20N2OTa, bonded to 3 H and C", "atoms_like_it_with_itself": 5, "bond_lengths_ang": {"H": [1.09, 1.09, 1.09], "C": [1.53]}, "height_over_the_clean_face's_outermost_heavy_atom_ang": 3.1, "binding_energy_eV": {"r²SCAN": 289.04, "HSE06": 289.08, "PBEsol": 289.06}, "shifts": [{"from": "free Ta(NtBu)(NEt2)3's C bonded to 3 H and C (the mean of 3 such atoms, at 289.68 eV in r²SCAN)", "eV": {"r²SCAN": -0.64, "HSE06": -0.63, "PBEsol": -0.68}, "initial-state_part_in_r²SCAN_eV": 0.05, "final-state_part_in_r²SCAN_eV": -0.69}], "in_r²SCAN": {"bader_charge_without_and_with_the_hole_e": [0.09, -1.06], "species'_gain_of_bader_electrons_with_the_hole": 0.13, "range_of_the_like_atoms'_initial-state_shifts_from_this_one_eV": [-0.01, 0.06], "correction_for_the_hole's_images_already_included_eV": 3.34}}, {"line": "O 1s", "atom": "O8", "which_is": "surface O bonded to Ga and Zn, and to Ta of the species", "atoms_like_it_with_itself": 1, "bond_lengths_ang": {"Ga": [1.8], "Zn": [1.85], "species Ta": [2.21]}, "height_over_the_clean_face's_outermost_heavy_atom_ang": -0.9, "binding_energy_eV": {"r²SCAN": 534.73, "HSE06": 534.72, "PBEsol": 534.87}, "shifts": [{"from": "the substrate's own line", "eV": {"r²SCAN": 0.18, "HSE06": 0.18, "PBEsol": 0.22}, "initial-state_part_in_r²SCAN_eV": -0.23, "final-state_part_in_r²SCAN_eV": 0.41}], "in_r²SCAN": {"bader_charge_without_and_with_the_hole_e": [-1.26, -0.77], "correction_for_the_hole's_images_already_included_eV": 2.92}}, {"line": "Ga 2p3/2", "atom": "Ga9", "which_is": "surface Ga bonded to 3 O, and to O of the species", "atoms_like_it_with_itself": 1, "bond_lengths_ang": {"O": [1.81, 1.83, 1.87], "species O": [1.93]}, "height_over_the_clean_face's_outermost_heavy_atom_ang": -1.5, "binding_energy_eV": {"r²SCAN": 1122.26, "HSE06": 1122.41, "PBEsol": 1122.01}, "shifts": [{"from": "the substrate's own line", "eV": {"r²SCAN": 0.54, "HSE06": 0.56, "PBEsol": 0.52}, "initial-state_part_in_r²SCAN_eV": 0.21, "final-state_part_in_r²SCAN_eV": 0.33}], "in_r²SCAN": {"bader_charge_without_and_with_the_hole_e": [1.9, 2.29], "correction_for_the_hole's_images_already_included_eV": 2.87}}, {"line": "O 1s", "atom": "O10", "which_is": "surface O bonded to 2 Ga, and to Ta of the species", "atoms_like_it_with_itself": 1, "bond_lengths_ang": {"Ga": [1.8, 1.83], "species Ta": [2.26]}, "height_over_the_clean_face's_outermost_heavy_atom_ang": -1.5, "binding_energy_eV": {"r²SCAN": 535.26, "HSE06": 535.28, "PBEsol": 535.33}, "shifts": [{"from": "the substrate's own line", "eV": {"r²SCAN": 0.72, "HSE06": 0.75, "PBEsol": 0.69}, "initial-state_part_in_r²SCAN_eV": 0.26, "final-state_part_in_r²SCAN_eV": 0.46}], "in_r²SCAN": {"bader_charge_without_and_with_the_hole_e": [-1.3, -0.79], "correction_for_the_hole's_images_already_included_eV": 2.88}}, {"line": "O 1s", "atom": "O11", "which_is": "surface O bonded to Ga and In, and to Ta of the species", "atoms_like_it_with_itself": 1, "bond_lengths_ang": {"Ga": [1.9], "In": [2.04], "species Ta": [2.07]}, "height_over_the_clean_face's_outermost_heavy_atom_ang": -0.4, "binding_energy_eV": {"r²SCAN": 535.11, "HSE06": 535.13, "PBEsol": 535.21}, "shifts": [{"from": "the substrate's own line", "eV": {"r²SCAN": 0.56, "HSE06": 0.59, "PBEsol": 0.56}, "initial-state_part_in_r²SCAN_eV": 0.35, "final-state_part_in_r²SCAN_eV": 0.21}], "in_r²SCAN": {"bader_charge_without_and_with_the_hole_e": [-1.25, -0.78], "correction_for_the_hole's_images_already_included_eV": 2.93}}], "agreement_of_the_functionals": {"shifts_whose_sign_they_agree_on": 11, "shifts_whose_sign_they_disagree_on": 0, "other_shifts_within_0.1_eV_of_zero_in_one_or_more": 1, "their_mean_span": "0.05 eV, or 5% of the shifts' mean size"}, "clean_face's_top_atoms'_binding_energies_in_r²SCAN_eV": ["O bonded to H, Ga and In, 2.7 Å deep: 535.99", "O bonded to H, Ga and In, 0.3 Å deep: 537.20", "Ga bonded to 4 O, 2.0 Å deep: 1121.90", "Ga bonded to 4 O, 2.5 Å deep: 1122.23", "O bonded to H and Ga, 0.0 Å deep: 536.09", "O bonded to H and Ga, 0.4 Å deep: 536.46", "O bonded to H and 2 Zn, 1.8 Å deep: 536.45", "O bonded to H, In and Zn, 0.5 Å deep: 535.83", "Ga bonded to 5 O, 1.8 Å deep: 1122.26"], "structure": {"about": "In Å, with z along the outward normal. The atoms with lines are numbered, and the rest of the species and the slab's nearest atoms follow.", "cell_ang": [[10.829, 0.0, 0.0], [0.318, 10.751, 0.0], [0.0, 0.0, 27.0]], "atoms": ["Ta1 0.00 0.00 0.00", "O2 -1.62 1.42 -0.13", "N3 -0.79 -1.38 0.82", "C4 -1.48 -2.52 1.34", "N5 0.81 0.90 1.57", "C6 1.46 2.21 1.48", "C7 -2.24 -2.12 2.62", "O8 0.83 1.52 -1.37", "Ga9 -2.24 1.13 -1.94", "O10 -1.06 -0.27 -1.98", "O11 1.68 -0.88 -0.84", "C -0.46 -3.61 1.67", "C -2.48 -3.04 0.30", "H -1.54 -1.76 3.38", "H -2.79 -2.98 3.02", "H -2.95 -1.33 2.40", "H -0.95 -4.50 2.08", "H 0.27 -3.25 2.40", "H 0.07 -3.90 0.76", "H -1.95 -3.34 -0.61", "H -3.19 -2.25 0.02", "H -3.04 -3.90 0.67", "C -0.36 0.99 3.76", "C 0.79 0.40 2.95", "C 2.96 2.11 1.19", "H -0.34 0.62 4.79", "H -1.31 0.71 3.32", "H -0.31 2.08 3.81", "H 0.70 -0.68 2.93", "H 1.74 0.64 3.43", "H 0.98 2.81 0.71", "H 1.31 2.75 2.43", "H 3.41 3.10 1.19", "H 3.46 1.51 1.95", "H 3.13 1.65 0.22", "H -2.27 1.42 0.57", "Ga -1.39 -1.78 -2.89", "Ga 1.89 0.36 -2.25", "O -4.03 0.92 -1.85", "Zn 0.16 3.15 -1.92", "O -1.64 2.68 -2.78", "In 2.40 -2.56 -1.77", "H 1.82 -4.76 -0.21", "H -4.45 0.87 -2.72", "Zn -0.51 -4.80 -2.22", "O -0.52 -6.07 -0.75", "H 3.65 2.09 -2.40", "H -1.27 -6.10 -0.15", "O -0.01 -3.00 -2.54", "O -2.53 0.72 -4.73", "O 2.09 -0.84 -3.64", "H -4.07 3.14 -0.87", "O -3.20 -2.20 -2.98", "O 2.34 -4.49 -0.98", "O 3.52 1.14 -2.65", "O -1.99 5.70 -2.98", "H 4.62 -0.95 -1.30", "H 4.59 4.00 -1.45", "O -0.82 -1.67 -4.68", "Ga -2.81 4.16 -2.48"]}, "run_times": ["the ground state of a slab in VASP, in PBEsol and then r²SCAN and then HSE06, with its answer to a field (136 atoms): 2,756 s on 16 vCPUs (AMD EPYC).", "a core hole of a slab in VASP, in PBEsol and then r²SCAN and then HSE06, 11 runs (136 atoms): 1,075 to 2,088 s each on 16 vCPUs (AMD EPYC, Intel Xeon)."]}